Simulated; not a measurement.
{"formula": "C13H13N3O4", "space_group": "Pc", "property": "orbital make-up of the electronic states", "method": {"name": "r²SCAN+rVV10, with Löwdin's projections of the states", "program": "our DFT code", "known_error": "In our tests on 61 crystals, our DFT code and VASP agreed within 0.05 eV on a centre and 1 point on a share nine times in ten, but another choice of orbitals often changes a share by 10 to 60% of itself, and typically moves a centre by 0.1 eV, or by 0.3 for an early metal's d and 0.7 for a metal's p."}, "notes": ["Our DFT code projects the states on free atoms' orbitals, made orthogonal by Löwdin's method, and our own script averages over energy, so counts and shares are approximate.", "A shell's centre is the mean energy of the middle 80% of its filled states, over all its element's atoms, and its marks are the means around their 10% and 90% points. Its count includes its share of the bonds, so a formally empty shell has one too.", "Energies are from the valence-band top, and states are counted down to −12 eV. A shell may have gaps between its marks, so its centre is a mean and needn't be a level. Weight in a distant band can pull a mark far out, and the centre too.", "The shares of the highest filled and the lowest empty state are means over any states that are degenerate with them. Those within 0.3 eV can differ, since a flatter band nearby can outweigh that state.", "The rest of the states lies in shells that aren't named, such as most elements' outer s, or in no orbital, as between the atoms."], "caution": "Some of these results are doubtful; see the notes after them.", "values": {"filled_shells": {"C 2p": {"electrons_per_atom": 2.7, "centre_eV": -5.0, "lower_mark_eV": -9.5, "upper_mark_eV": -1.4}, "H 1s": {"electrons_per_atom": 0.6, "centre_eV": -6.05, "lower_mark_eV": -10.1, "upper_mark_eV": -3.3}, "O 2p": {"electrons_per_atom": 4.5, "centre_eV": -3.27, "lower_mark_eV": -8.2, "upper_mark_eV": -0.7}, "N 2p": {"electrons_per_atom": 3.1, "centre_eV": -6.32, "lower_mark_eV": -9.6, "upper_mark_eV": -1.1}}, "shares_within_0.3_eV_of_the_valence_band_top_percent": {"C 2p": 50, "N 2p": 44, "H 1s": 3, "O 2p": 2, "the rest": 1}, "shares_within_0.3_eV_of_the_conduction_band_bottom_percent": {"O 2p": 43, "C 2p": 29, "N 2p": 25, "the rest": 3}, "shares_of_the_highest_filled_state_percent": {"C 2p": 50, "N 2p": 44, "H 1s": 3, "O 2p": 2, "the rest": 1}, "shares_of_the_lowest_empty_state_percent": {"O 2p": 42, "C 2p": 29, "N 2p": 25, "H 1s": 1, "the rest": 4}}, "structure": {"cell": {"a": 13.821, "b": 3.764, "c": 12.652, "beta": 115.55}, "sites": [["C", "2a", 0, 0.0038, 0], ["C", "2a", 0.0946, 0.1211, 0.1082], ["C", "2a", 0.1011, 0.0571, 0.2213], ["C", "2a", 0.1792, 0.2986, 0.1039], ["C", "2a", 0.1876, 0.168, 0.3201], ["C", "2a", 0.2725, 0.3532, 0.3107], ["C", "2a", 0.4739, 0.1068, 0.72], ["C", "2a", 0.5655, 0.0581, 0.2024], ["C", "2a", 0.5663, 0.0638, 0.0926], ["C", "2a", 0.6519, 0.2019, 0.299], ["C", "2a", 0.6521, 0.2095, 0.0786], ["C", "2a", 0.7401, 0.3371, 0.2877], ["C", "2a", 0.7386, 0.3373, 0.1771], ["H", "2a", 0.0084, 0.0758, 0.921], ["H", "2a", 0.0362, 0.0847, 0.7292], ["H", "2a", 0.1832, 0.3653, 0.0225], ["H", "2a", 0.1935, 0.1184, 0.4071], ["H", "2a", 0.3243, 0.4528, 0.6872], ["H", "2a", 0.3715, 0.4095, 0.485], ["H", "2a", 0.4128, 0.3818, 0.8845], ["H", "2a", 0.5, 0.0459, 0.5171], ["H", "2a", 0.6492, 0.207, 0.3831], ["H", "2a", 0.6517, 0.2219, -0.0069], ["H", "2a", 0.8078, 0.4454, 0.3619], ["H", "2a", 0.9262, 0.124, 0.9952], ["H", "2a", 0.989, 0.283, 0.5], ["O", "2a", 0.3976, 0.2469, 0.632], ["O", "2a", 0.4798, 0.0989, 0.8213], ["O", "2a", 0.8215, 0.459, 0.5646], ["O", "2a", 0.9127, 0.4588, 0.7532], ["N", "2a", 0.2644, 0.4079, 0.2015], ["N", "2a", 0.3569, 0.4823, 0.4016], ["N", "2a", 0.8303, 0.4826, 0.164]], "relaxed_in": "r²SCAN+rVV10", "starting_structure": "a measured one from the Crystallography Open Database"}, "ground_state": {"method": "r²SCAN+rVV10", "program": "our DFT code", "energy_above_hull_meV_per_atom": 269, "magnetic_order": "none"}, "notes_on_the_results": {"notes": ["What a shell has below the lowest energy that is counted, as in the 2s bands of N, O and F, is left out, so its count can be short. That limit may run through a band here, so the marks and centres of H 1s may depend on it.", "The remaining notes are on the crystal's structure and ground state.", "Its volume ends 6% smaller and its cell's b ends 6% shorter than in the measured structure from which it began. The calculation leaves out thermal and zero-point expansion.", "In our tests on crystals of molecules, so narrow a gap in r²SCAN+rVV10 was typically 25 to 40% narrower than HSE06's, which may itself be too narrow."]}, "run_times": {"this_property": ["Our DFT code, r²SCAN+rVV10 single point with density of states (66 atoms, 63 k-points, 375-point k-mesh for the density of states): 3.0 min on 16 vCPUs (AMD EPYC)."]}}